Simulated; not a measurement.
{"formula": "NaAg2InF6", "space_group": "P2_1/c", "property": "relaxed structure and formation energy", "method": {"name": "r²SCAN", "program": "dft", "known_error": "On oxides and halides in our tests, it missed measured formation enthalpies by 0.07 eV per atom and volumes by 1% on average. Its competing phases and elements may have used any of our builds. Put on one zero, their energies agreed within 0.13 meV per atom in nine of ten, but about one magnetic run in fifty ended in another state."}, "notes": ["A learned potential took the relaxation's first steps, and DFT finished it. No distortion of lower symmetry was looked for, except any that an order of spins or orbitals brings, so the crystal may be unstable against one.", "The hull is built from a list of measured and predicted phases of these elements, in the same method. Most of those were relaxed by a learned potential and then loosely by DFT, which in a few left the potential's cell as it was.", "In our tests the cohesive energies of 22 transition metals missed by 0.4 eV per atom on average, and a compound carries its elements' errors in proportion.", "A label such as F1 counts that element's sites, in the structure's order.", "The formation energy is relative to bcc Na, fcc Ag, tetragonal In and F₂ molecules.", "Our list of phases has no other structure of this formula, so none was compared.", "r²SCAN puts Cu's and Ag's filled d levels too high, so such a compound's gap is typically 1 to 2 eV too narrow, and can close."], "values": {"formation_energy_eV_per_atom": -2.211, "energy_above_hull_meV_per_atom": 0, "cohesive_energy_eV_per_atom": 3.66, "band_gap_eV": 2.12, "gap_is_direct": false, "least_direct_gap_eV": 2.2, "density_g_per_cm3": 5.5, "volume_Å3_per_atom": 14.12, "magnetic_order": "none", "dimensions_of_bonding": 3, "is_polar": false, "nearest_neighbours_Å": {"In–F": 2.08, "Na–F": 2.24, "Ag–F": 2.41}, "neighbours": {"Na": "6 F (2 at 2.24, 2 at 2.27 and 2 at 2.28 Å) [NaF₆ octahedron, angles 85 to 95°]", "Ag": "7 F at 2.41 to 2.91 Å [1 more F at 3.06 Å]", "In": "6 F (2 at 2.08 and 4 at 2.09 Å) [InF₆ octahedron]", "F1": "1 In at 2.08 Å, 1 Na at 2.24 Å and 3 Ag (1 at 2.44, 1 at 2.70 and 1 at 2.91 Å)", "F2": "1 In at 2.09 Å, 1 Na at 2.28 Å and 2 Ag at 2.41 and 2.65 Å", "F3": "1 In at 2.09 Å, 1 Na at 2.27 Å and 2 Ag at 2.42 and 2.49 Å"}, "shortest_distances_of_other_pairs_Å": {"Na–Ag": 3.34, "Ag–In": 3.37, "Ag–Ag": 3.99}, "lowest_mixture_of_other_formulas": [{"formula": "Ag2InF5", "space_group": "Pnma", "share_of_atoms": 0.533, "formation_energy_eV_per_atom": -2.009, "structure_is_from": "Alexandria"}, {"formula": "Na3InF6", "space_group": "P2_1/c", "share_of_atoms": 0.333, "formation_energy_eV_per_atom": -2.945, "structure_is_from": "the Materials Project"}, {"formula": "AgF", "space_group": "P6_3/mmc", "share_of_atoms": 0.133, "formation_energy_eV_per_atom": -1.159, "structure_is_from": "our own calculations"}], "energy_above_that_mixture_meV_per_atom": -3}, "structure": {"cell": {"a": 5.775, "b": 5.942, "c": 9.993, "beta": 124.56}, "sites": [["Na", "2a", 0, 0, 0], ["Ag", "4e", 0.2275, 0.0552, 0.747], ["In", "2d", 0.5, 0, 0.5], ["F", "4e", 0.1575, 0.1925, 0.4468], ["F", "4e", 0.2464, 0.7151, 0.433], ["F", "4e", 0.3753, 0.0471, 0.2609]], "relaxed_in": "r²SCAN", "before_relaxation": {"source": "a calculated one from the Alexandria database", "space_group": "P2_1/c", "cell": {"a": 5.875, "b": 6.073, "c": 10.247, "beta": 124.37}, "sites": [["Na", "2a", 0, 0, 0], ["Ag", "4e", 0.2286, 0.0576, 0.7476], ["In", "2d", 0.5, 0, 0.5], ["F", "4e", 0.1588, 0.1927, 0.4456], ["F", "4e", 0.2443, 0.7183, 0.4291], ["F", "4e", 0.3833, 0.053, 0.2643]]}}, "notes_on_the_results": {"notes": ["Through its 6 F, Na shares faces with 2 Ag, edges with 2 Ag, and corners with 4 Ag and 6 In. Through its 7 F, Ag shares a face with 1 Na, edges with 1 Na, 3 Ag and 3 In, and corners with 2 Na, 4 Ag and 1 In. Through its 6 F, In shares edges with 6 Ag, and corners with 6 Na and 2 Ag.", "The AgF in the mixture lies 20 meV per atom below a measured form, which is in space group Fm-3m (COD 9008598).", "The relaxed crystal is itself among the listed phases, one from Alexandria.", "No moments survive from a start with parallel spins.", "The band gap is indirect, from the zone-boundary point k = (0.5, 0, 0) to Γ. The least direct gap lies at Γ. Here k is in the reciprocal axes of the conventional cell."]}, "run_times": {"relaxation_and_ground_state": ["The learned potential PET-MAD, first guess at the structure, which DFT may not use (20 atoms): 13 s on 4 vCPUs (AMD EPYC).", "r²SCAN single point (20 atoms, 36 k-points, spin-polarised): 21 s on 4 vCPUs (Intel Xeon).", "r²SCAN single point (20 atoms, 150 k-points): 13 s on 16 vCPUs (Intel Xeon).", "r²SCAN relaxation (20 atoms, 36 k-points, 4 steps): 13 s on 16 vCPUs (Intel Xeon).", "r²SCAN single point with band energies (20 atoms, 36 k-points, bands at 97 k-points): 18 s on 16 vCPUs (Intel Xeon).", "r²SCAN single point with band energies, 2 runs (20 atoms, 36 k-points): 17 s (bands at 20 k-points) and 18 s (bands at 10 k-points) on 4 vCPUs (Intel Xeon).", "Together these used 16 vCPU-minutes."]}}